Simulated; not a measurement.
{"formula": "Pd12SnBi3", "space_group": "P4/mmm", "property": "relaxed structure and formation energy", "method": {"name": "r²SCAN", "program": "dft", "known_error": "On alloys and other crystals with few anions or none in our tests, it missed measured formation enthalpies by 0.05 eV per atom and volumes by 1.5% on average. Its competing phases and elements may have used any of our builds. Put on one zero, their energies agreed within 0.13 meV per atom in nine of ten, but about one magnetic run in fifty ended in another state."}, "notes": ["A learned potential took the relaxation's first steps, and DFT finished it. No distortion of lower symmetry was looked for, except any that an order of spins or orbitals brings, so the crystal may be unstable against one.", "The values with spin–orbit coupling rest on a further run, with no atom moved. All the others leave it out. In our tests on four compounds of Pb, formation energies lay 0.12 eV per atom below measured enthalpies on average without the coupling, and 0.03 below with it.", "The hull is built from a list of measured and predicted phases of these elements, in the same method. Most of those were relaxed by a learned potential and then loosely by DFT, which in a few left the potential's cell as it was.", "In our tests the cohesive energies of 22 transition metals missed by 0.4 eV per atom on average, and a compound carries its elements' errors in proportion.", "Without spin–orbit coupling, which lowers free atoms of Tl, Pb, Bi and Po, the cohesive energy is too high.", "The states at the Fermi level are averaged over about 0.1 eV.", "A label such as Pd1 counts that element's sites, in the structure's order.", "The formation energy is relative to fcc Pd (ferromagnetic in r²SCAN, unlike the real metal; the moments lower that metal by about 10 meV per Pd atom), grey Sn and rhombohedral Bi.", "Our list of phases has no other structure of this formula, so none was compared.", "r²SCAN puts grey tin, the reference for Sn, about 0.1 eV per atom too far below white tin, the metal (against the real difference in Mehl et al., arXiv:2010.07168). So a metal's formation energy can be about 0.1 eV too high for each Sn atom, as our fit to measured intermetallics also finds, with a wide scatter. That changes its energy above the hull only where elemental Sn is a competing phase."], "structure": {"cell": {"a": 4.08, "c": 16.282}, "sites": [["Pd", "1a", 0, 0, 0], ["Pd", "1b", 0, 0, 0.5], ["Pd", "2g", 0, 0, 0.2471], ["Pd", "4i", 0, 0.5, 0.1188], ["Pd", "4i", 0, 0.5, 0.3734], ["Sn", "1c", 0.5, 0.5, 0], ["Bi", "1d", 0.5, 0.5, 0.5], ["Bi", "2h", 0.5, 0.5, 0.2461]], "relaxed_in": "r²SCAN", "before_relaxation": {"source": "a calculated one from the Alexandria database", "space_group": "P4/mmm", "cell": {"a": 4.125, "c": 16.382}, "sites": [["Pd", "1a", 0, 0, 0], ["Pd", "1b", 0, 0, 0.5], ["Pd", "2g", 0, 0, 0.2471], ["Pd", "4i", 0, 0.5, 0.1188], ["Pd", "4i", 0, 0.5, 0.3736], ["Sn", "1c", 0.5, 0.5, 0], ["Bi", "1d", 0.5, 0.5, 0.5], ["Bi", "2h", 0.5, 0.5, 0.2462]]}}, "values": {"formation_energy_eV_per_atom": -0.283, "energy_above_hull_meV_per_atom": 21, "cohesive_energy_eV_per_atom": 3.99, "band_gap_eV": 0.0, "states_at_fermi_level_per_eV_per_atom": 0.69, "unenhanced_sommerfeld_coefficient_mJ_per_K2_per_mol_of_atoms": 1.62, "density_g_per_cm3": 12.39, "volume_Å3_per_atom": 16.94, "magnetic_order": "none", "formation_energy_with_spin_orbit_eV_per_atom": -0.243, "band_gap_with_spin_orbit_eV": 0.0, "states_at_fermi_level_with_spin_orbit_per_eV_per_atom": 0.66, "dimensions_of_bonding": 3, "is_polar": false, "nearest_neighbours_Å": {"Pd–Pd": 2.81, "Pd–Sn": 2.81, "Pd–Bi": 2.89}, "neighbours": {"Pd1": "8 Pd at 2.81 Å and 4 Sn at 2.89 Å [cuboctahedron]", "Pd2, Pd3 and Pd5": "4 Bi at 2.89 to 2.91 Å and 8 Pd at 2.89 to 2.92 Å [cuboctahedron]", "Pd4": "8 Pd (2 at 2.81, 4 at 2.89 and 2 at 2.92 Å), 2 Sn at 2.81 Å and 2 Bi at 2.91 Å [cuboctahedron]", "Sn": "12 Pd (8 at 2.81 and 4 at 2.89 Å) [cuboctahedron]", "Bi1 and Bi2": "12 Pd at 2.89 to 2.91 Å [cuboctahedron]"}, "lowest_mixture_of_other_formulas": [{"formula": "Pd3Bi", "space_group": "Pmma", "share_of_atoms": 0.688, "formation_energy_eV_per_atom": -0.239, "structure_is_from": "the Materials Project"}, {"formula": "Pd15Sn4Bi", "space_group": "P4/mmm", "share_of_atoms": 0.312, "formation_energy_eV_per_atom": -0.448, "structure_is_from": "Alexandria"}], "energy_above_that_mixture_meV_per_atom": 21}, "notes_on_the_results": {"notes": ["The relaxed crystal is itself among the listed phases, one from Alexandria.", "No lower state came from starting with parallel or opposed spins."]}, "run_times": {"relaxation_and_ground_state": ["The learned potential PET-MAD, first guess at the structure, which DFT may not use (16 atoms): 10 s on 4 vCPUs (Intel Xeon).", "r²SCAN single point, 10 runs (16 atoms): from 20 s (144 k-points, light settings) to 54 s (144 k-points, spin-polarised, light settings) on 4 vCPUs, summing to 6.1 min.", "r²SCAN single point, 2 runs: 18 s (32 atoms, 72 k-points, spin-polarised, light settings) and 27 s (16 atoms, 768 k-points) on 16 vCPUs.", "r²SCAN relaxation (16 atoms, 243 k-points, 5 steps): 21 s on 16 vCPUs (Intel Xeon).", "r²SCAN single point with band energies (16 atoms, 196 k-points, bands at 103 k-points): 18 s on 16 vCPUs (AMD EPYC).", "r²SCAN single point with density of states (16 atoms, 98 k-points, 784-point k-mesh for the density of states): 11 s on 16 vCPUs (AMD EPYC).", "r²SCAN+SOC single point with density of states (16 atoms, 98 k-points, 784-point k-mesh for the density of states): 50 s on 16 vCPUs (AMD EPYC).", "Together these used 64 vCPU-minutes."]}}